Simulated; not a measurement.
{"formula": "Sr3AlAs3", "space_group": "Pnma", "property": "Bader charges", "method": {"name": "r²SCAN+rVV10, with Bader's analysis of the density", "program": "our DFT code", "known_error": "In our tests on over 100 crystals, our DFT code's and VASP's mean charges of an element differed by 0.01 e in the median, and by about 0.3 e at most, in perchlorates, where our DFT code's match a calculation with all the electrons."}, "notes": ["Sites are numbered by element in the order of the structure's list, and are given only where an element's atoms differ by 0.05 e or more.", "A Bader charge is not an oxidation state: in a salt it's usually smaller, and in an alloy it also counts how the atoms share the space.", "Our own script averages the atoms' charges, and gives any maximum of the density on a bond between two like atoms of a non-metal or metalloid to those atoms."], "caution": "The crystal's structure or ground state is in some doubt; see the notes after the results.", "values": {"mean_charges_e": {"Sr": 1.41, "Al": 1.85, "As": -2.03}, "charges_of_unlike_sites_e": {"Sr1": 1.43, "Sr2": 1.38, "Sr3": 1.41}, "mean_basin_volumes_Å3": {"Sr": 20.3, "Al": 9.0, "As": 41.9}}, "structure": {"cell": {"a": 12.951, "b": 4.364, "c": 13.847}, "sites": [["Sr", "4c", 0.0761, 0.25, 0.105], ["Sr", "4c", 0.2752, 0.25, 0.292], ["Sr", "4c", 0.3612, 0.25, -0.0018], ["Al", "4c", 0.0593, 0.25, 0.7043], ["As", "4c", 0.0379, 0.25, 0.3454], ["As", "4c", 0.0934, 0.25, 0.8817], ["As", "4c", 0.2348, 0.25, 0.6261]], "relaxed_in": "r²SCAN+rVV10", "starting_structure": "a guess, made by putting other elements into another crystal's structure, and relaxing or resizing it with learned potentials"}, "ground_state": {"method": "r²SCAN+rVV10", "program": "our DFT code", "energy_above_hull_meV_per_atom": 14, "magnetic_order": "none"}, "notes_on_the_results": {"notes": ["The remaining notes are on the crystal's structure and ground state.", "The crystal lies 14 meV per atom above another structure of this formula, a measured one (COD 1540506) in space group Cmce.", "At its size, the gap in r²SCAN+rVV10 is typically 20 to 40% too narrow, by our tests, and can be under half the real one."]}, "run_times": {"this_property": ["Our DFT code, r²SCAN+rVV10 single point with Bader charges (28 atoms, 48 k-points): 32 s on 16 vCPUs (AMD EPYC)."]}}